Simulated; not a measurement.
{"formula": "GdIn3S6", "space_group": "P2_1/m", "property": "effective masses", "method": {"name": "r²SCAN without spin–orbit coupling or phonons, as the bare bands' conductivity masses, averaged over each edge's carriers at 300 K", "program": "The DFT code and BoltzTraP2 26.3.1", "known_error": "We have no test on magnets, whose masses depend strongly on the functional."}, "notes": ["A carrier's mass is the harmonic mean over directions.", "The distance to the next band is the least at one k-point, among the states within 0.1 eV of the edge.", "A density-of-states mass is that of one band with both spins which would hold as many carriers.", "Spin–orbit coupling on its heavy atoms can change the masses markedly.", "The moments are held in their order, which a real crystal may have lost at 300 K. Another order, even of nearly the same energy, can halve or double a heavy mass.", "Coordinates of k are in the reciprocal axes of the conventional cell.", "The remaining notes are on the crystal's structure and ground state.", "The gap in r²SCAN is typically 20 to 30% too narrow, by our tests.", "r²SCAN can choose the wrong magnetic order, or give one to a crystal that really has none."], "caution": "The crystal's structure or ground state is in some doubt; see the notes after the results.", "values": {"electron_mass_mₑ": 0.27, "electron_masses_by_direction_mₑ": {"at 7° from [10−1]": 0.23, "along b": 0.24, "at 5° from [101]": 0.4}, "electron_density_of_states_mass_mₑ": 0.2, "effective_density_of_conduction_states_at_300_K_per_cm3": 2.3e+18, "conduction_bottom_at": "Γ", "distance_to_the_next_conduction_band_of_its_spin_eV": 0.32, "distance_to_the_conduction_bottom_of_the_other_spin_eV": 0.02, "hole_mass_mₑ": 1.4, "hole_masses_by_direction_mₑ": {"at 7° from c": 1.0, "along b": 1.0, "at 7° from the normal to the bc plane": 7.2}, "hole_density_of_states_mass_mₑ": 2.0, "effective_density_of_valence_states_at_300_K_per_cm3": 6.9e+19, "valence_top_at": "near k = (0.43, 0.17, 0.01)", "distance_to_the_next_valence_band_of_its_spin_eV": 0.27, "distance_to_the_valence_top_of_the_other_spin_eV": 0.04}, "structure": {"cell": {"a": 10.883, "b": 3.865, "c": 11.242, "beta": 112.14}, "sites": [["Gd", "2e", 0.2035, 0.25, 0.0524], ["In", "2e", 0.3339, 0.25, 0.4402], ["In", "2e", 0.597, 0.25, 0.1694], ["In", "2e", 0.9823, 0.25, 0.7044], ["S", "2e", 0.1046, 0.25, 0.4514], ["S", "2e", 0.2397, 0.25, 0.7967], ["S", "2e", 0.5612, 0.25, 0.3958], ["S", "2e", 0.5877, 0.25, 0.9275], ["S", "2e", 0.7598, 0.25, 0.7425], ["S", "2e", 0.9631, 0.25, 0.102]], "relaxed_in": "r²SCAN", "starting_structure": "a calculated one from the Open Quantum Materials Database"}, "ground_state": {"method": "r²SCAN", "program": "dft", "energy_above_hull_meV_per_atom": 28, "magnetic_order": "ferromagnetic", "kind_of_order_is_decided_in_this_method": false}, "notes_on_the_results": {"notes": ["The remaining notes are on the crystal's structure and ground state.", "The magnetic order is undecided, since the lowest states are too close to rank with confidence."]}, "run_times": {"this_property": ["r²SCAN single point with band energies, 7 runs (20 atoms, 100 k-points, spin-polarised): from 16 s (bands at 1 k-point) to 72 s (bands at 320 k-points) on 16 vCPUs (AMD EPYC), summing to 5.4 min.", "BoltzTraP2, band interpolation and Boltzmann transport (20 atoms, 10 bands, 644 irreducible k-points): 27 s on 4 vCPUs (AMD EPYC).", "Together these used 88 vCPU-minutes."]}}